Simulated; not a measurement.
{"formula": "Cs3Y2NpS6", "space_group": "C2/m", "property": "refractive index and optical absorption", "method": {"name": "r²SCAN+rVV10 by independent particles, moved to HSE06's gap, without excitons, local fields, phonons or spin–orbit coupling", "program": "dft", "known_error": "We have no test on magnets, and in our tests on 54 other crystals with direct gaps over 1.2 eV, it missed the refractive index measured below the gap by 3% on average."}, "notes": ["In a magnet one shift for all transitions is crude, and those within an ion's own shell, which colour many such crystals, are missing. With Np, spin–orbit coupling could lower the edge by anything from almost nothing to about 1.2 eV, and no value from this spectrum is corrected for that. If p, d or f levels of Np form a band edge, spin–orbit coupling mixes them, which can brighten a weak or forbidden transition, though not one that parity forbids, and can shrink the spread between polarisations. r²SCAN+rVV10 misplaces the f levels of Np, so the transitions from or to them are unreliable.", "Spin–orbit coupling, which is left out, splits a partly filled f shell, and may change the gap and this spectrum markedly.", "The onsets share the error of HSE06's gap. We have no test on such magnets, and in our tests on four magnetic dioxides of actinides HSE06 missed the measured gap by 0.3 eV on average.", "The remaining notes are on the crystal's structure and ground state.", "A partly filled 5f shell has several states in r²SCAN, and a calculation can end in one that is up to 0.1 eV per atom above the lowest, with another gap and another ranking of the magnetic orders.", "The ground state's moments on neptunium are the spins alone, without the orbital moments that spin–orbit coupling brings. The real moments on neptunium, and their order, may be quite different, or they may vanish.", "r²SCAN puts the filled 5f levels of neptunium too high and the empty ones too low, so the real gap may be much wider than r²SCAN's.", "With spin–orbit coupling a gap in r²SCAN+rVV10 is usually too narrow, so it needn't be nearer the real one than the gap without.", "r²SCAN+rVV10 can choose the wrong magnetic order, or give one to a crystal that really has none."], "structure": {"cell": {"a": 7.111, "b": 12.317, "c": 8.359, "beta": 106.47}, "sites": [["Cs", "2a", 0, 0, 0], ["Cs", "4g", 0, 0.3338, 0], ["Y", "4h", 0, 0.1667, 0.5], ["Np", "2d", 0, 0.5, 0.5], ["S", "4i", 0.2214, 0, 0.6835], ["S", "8j", 0.2312, 0.3301, 0.6838]], "relaxed_in": "r²SCAN+rVV10", "starting_structure": "a calculated one from the Alexandria database"}, "values": {"refractive_index_at_long_wavelengths": 2.22, "electronic_permittivity": 4.92, "refractive_index_at_589_nm": 2.44, "refractive_index_at_589_nm_by_polarisation": {"perpendicular to the ab plane": 2.23, "at 18° from a": 2.54, "at 18° from b": 2.55}, "birefringence_at_long_wavelengths": 0.148, "birefringence_at_589_nm": 0.32, "abbe_number": null, "onset_of_direct_absorption_at_1_per_μm_eV": 1.93, "onset_above_band_gap_eV": 0.09, "onset_of_direct_absorption_at_10_per_μm_eV": 4.02, "direct_absorption_at_589_nm_per_μm": 3.8, "efficiency_of_an_ideal_solar_cell_0.5_μm_thick_by_direct_absorption_percent": 23.3}, "ground_state": {"method": "r²SCAN+rVV10", "program": "dft", "energy_above_hull_meV_per_atom": 4, "magnetic_order": "antiferromagnetic"}, "notes_on_the_results": {"notes": ["Every transition is moved up by 0.89 eV, which makes the least direct gap 1.86 eV, as in HSE06. The band gap in HSE06 is 1.84 eV, and without phonons nothing is absorbed between the two.", "The transition across r²SCAN+rVV10's least direct gap is weak: its Kane energy 2|p|²/m is 0.14 eV, as a mean over polarisations. The first transition at that point whose mean Kane energy is 1 eV or more lies 2.06 eV higher.", "Some polarisation reaches 1 per μm at 1.88 eV, and at 2.35 eV all of them do, a spread of 0.46 eV. The first polarisation lies at 29° from a and the last perpendicular to the ab plane, 90° apart.", "Up to 9 eV, the mean ε₂, smoothed by 0.1 eV, has peaks of 1.3 at 2.6 eV, 4.5 at 5.4 eV and 7.5 at 8.1 eV.", "Light of 589 nm lies above the direct gap, so the index there is the real part of a complex one, which we haven't tested and which can change fast with the wavelength. The mean index doesn't rise from 656 nm to 486, where it is 2.45 and 2.35, so it has no Abbe number.", "Sunlight (AM1.5G) offers 18.6 mA/cm² above the band gap of 1.84 eV, of which a film 500 nm thick on a mirror, with no reflection at its front, absorbs 16.5. With only the radiative loss of a perfect absorber with that gap, a film's efficiency would be 23.3%."]}, "run_times": {"this_property": ["HSE06 single point with band energies, 2 runs (24 atoms, 12 k-points, bands at 7 k-points, spin-polarised): 13 to 57 min each on 32 vCPUs.", "PBEsol+U single point, 2 runs (24 atoms, 4 k-points, spin-polarised): 30 to 41 s each on 4 vCPUs.", "PBEsol+U single point (24 atoms, 4 k-points, spin-polarised): 2.5 min on 16 vCPUs (Intel Xeon).", "PBEsol+U search for the lowest filling of the orbitals (24 atoms, 4 k-points, spin-polarised, light settings): 5.0 min on 4 vCPUs (Intel Xeon).", "r²SCAN+rVV10 single point with independent-particle optics, with its SCF unconverged, 2 runs (24 atoms, 72 k-points, 168 empty bands, spin-polarised): 8.0 to 21 min each on 16 vCPUs (Intel Xeon).", "r²SCAN+rVV10 single point with independent-particle optics (24 atoms, 72 k-points, 168 empty bands, k·p interpolation between the k-points, spin-polarised): 74 min on 32 vCPUs (Intel Xeon).", "r²SCAN+rVV10 single point with independent-particle optics (24 atoms, 72 k-points, 1 k-point for the optics, 82 empty bands, spin-polarised): 33 min on 16 vCPUs (AMD EPYC).", "Together these used 94 vCPU-hours."]}}